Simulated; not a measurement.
{"formula": "Pd9ZnAl2", "space_group": "P4/mmm", "property": "plasma frequency and Fermi velocity", "method": {"name": "r²SCAN", "program": "The DFT code and BoltzTraP2 26.3.1", "known_error": "In our tests on 28 metals, its plasma frequencies missed the measured ones by 13% in the median and were mostly too high, most of all in the magnets Fe and FeSn, at 1.7 and 2.6 times the measured."}, "notes": ["BoltzTraP2 interpolated the bands from 13685 irreducible k-points. The sums over the Fermi surface are at 300 K, without spin–orbit coupling. The plasma frequency is Drude's, unscreened. All electrons are taken to have one mean free path λ, which isn't calculated. Correlations that make electrons heavier are left out."], "structure": {"cell": {"a": 3.873, "c": 11.616}, "sites": [["Pd", "1a", 0, 0, 0], ["Pd", "2e", 0, 0.5, 0.5], ["Pd", "2g", 0, 0, 0.3347], ["Pd", "4i", 0, 0.5, 0.1687], ["Zn", "1c", 0.5, 0.5, 0], ["Al", "2h", 0.5, 0.5, 0.3315]], "relaxed_in": "r²SCAN", "starting_structure": "a calculated one from the Alexandria database"}, "values": {"plasma_frequency_eV": 5.25, "rms_fermi_velocity_1e5_m_per_s": 4.33, "resistivity_times_mean_free_path_1e-16_ohm_m2": 9.19, "lowest_plasma_frequency_eV": 4.98, "highest_plasma_frequency_eV": 5.38, "resistivity_times_mean_free_path_along_best_axis_1e-16_ohm_m2": 8.92, "resistivity_times_mean_free_path_along_worst_axis_1e-16_ohm_m2": 9.79}, "ground_state": {"method": "r²SCAN", "program": "dft", "energy_above_hull_meV_per_atom": 55, "magnetic_order": "none"}, "notes_on_the_results": {"notes": ["The plasma frequency is 5.38 eV in the ab plane and 4.98 along c, with a root mean square of 5.25. On their own k-mesh, these sums have 0.82 states per eV and atom at the Fermi level.", "The resistivity times λ is 8.92 × 10⁻¹⁶ Ω m² in the ab plane and 9.79 along c, with a harmonic mean of 9.19."]}, "run_times": {"this_property": ["r²SCAN single point with band energies (12 atoms, 256 k-points, bands at 56 k-points): 13 s on 4 vCPUs (AMD EPYC).", "r²SCAN single point with band energies, 35 runs (12 atoms, 256 k-points): from 8 s (bands at 126 k-points) to 56 s (bands at 850 k-points) on 16 vCPUs, summing to 15 min.", "BoltzTraP2, band interpolation and Boltzmann transport, 5 runs (12 atoms): from 6 s (10 bands, 56 irreducible k-points) to 30 s (10 bands, 1,836 irreducible k-points) on 4 vCPUs (AMD EPYC), summing to 65 s.", "BoltzTraP2, band interpolation and Boltzmann transport, 2 runs (12 atoms, 12 bands): 2.3 min (5,100 irreducible k-points) and 17 min (13,685 irreducible k-points) on 32 vCPUs.", "Together these used 14 vCPU-hours."]}}